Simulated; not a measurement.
{"title": "A matched pair for the selective deposition of HfO₂: HfCl₄, with hexyne as the inhibitor, on Cu(111) and on SiO₂", "precursor": "HfCl₄ [hafnium tetrachloride]", "inhibitor": "hexyne [3-hexyne]", "co-reactant": "H₂O [water]", "series": ["Selective deposition: HfCl₄ [hafnium tetrachloride], after hexyne [3-hexyne], on two surfaces. The first is each member in turn, and the second is amorphous SiO₂ with 4.1 OH per nm²", "Selective deposition: each precursor, after hexyne [3-hexyne], on two surfaces. The first is bare Cu(111), and the second is amorphous SiO₂ with 4.1 OH per nm²", "Selective deposition: HfCl₄ [hafnium tetrachloride], after each inhibitor, on two surfaces. The first is bare Cu(111), and the second is amorphous SiO₂ with 4.1 OH per nm²", "Selective deposition: HfCl₄ [hafnium tetrachloride], after hexyne [3-hexyne], on two surfaces. The first is bare Cu(111), and the second is each member in turn"], "method": "Plane-wave PAW DFT, on periodic slabs. Learned potentials quenched any glass and proposed the poses and paths, and r²SCAN+rVV10 refined the lowest, so it gives the structures, bond lengths and charges. The other functionals' energies are single points on those structures, with hybrids only where the slab has a gap. A lower pose or path may exist, and only a few sorts of first reaction were searched. On a layer those were up to three sorts at what is left of the surface, and one attack on the inhibitor.", "known_errors": "Such calculations failed our test of whether they predict a measured selectivity. A kinetic rule, which we fixed beforehand, turned their energies into a call of growth on one surface, on the other, or with no selectivity. It was right for 22 of 50 published cases (44%), where always saying “no selectivity” is right for 25. Of the 25 selective cases it got 6 and had 3 backwards, and it called 9 of the other 25 selective. Where all the functionals agreed it was right for 19 of 38. On 24 further cases it got 11, as does that same guess. This tests the slabs, the energies and that rule together, and says nothing of any one energy's accuracy. The simpler comparisons of rates that are given here weren't tested themselves, and neither they nor the methods' agreement should be read as a forecast of whether or where a film grows. Each surface is one small, ideal patch, which is taken to stay as it is. A rate is that of the most reactive site that was found, however scarce, so a face with few such sites can seem as reactive as one with many. Steps, grain boundaries, dirt, later reactions, the precursor's decomposition in the gas and the growth of nuclei are left out, so a ratio of first steps' rates isn't a film's selectivity. This method's transition states missed our check against measurements: r²SCAN+rVV10 put 18 of 19, mostly of small molecules on silicon and metals, lower against the gas than experiments do, and was off by 0.38 eV on average (76% of their mean size, or 3.7 decades in a rate at 250 °C), and rev-vdW-DF2 by 0.30 eV (59%). A second check judged r²SCAN+rVV10's mean errors by pass marks that we fixed beforehand. Its measurements are mostly of small molecules, and its desorptions mostly of weakly bound ones, near 200 K. The 55 free-energy barriers to desorption from metals were 22% off, mostly too high, which passes, but is no better than guessing one value for all (rev-vdW-DF2 was 30% off, mostly too low, and misses). Without Au and Ag r²SCAN+rVV10's error is 32%, which would miss. The 31 on bare oxides and graphite were 18% off, which passes (rev-vdW-DF2 was 29% off, and misses). The 20 prefactors of desorption were 1.5 decades off, mostly too high, which only just passes, but is no better than guessing one value for all. The 16 free-energy barriers to a first reaction on metals were 26% off, mostly too low, which misses (rev-vdW-DF2 was 26% off, mostly too low, and misses). The 14 free-energy barriers to a layer's decomposition on metals were 51% off, mostly too high, which misses, and is no better than guessing one value for all (rev-vdW-DF2 was 50% off, and misses). The worst was four times too high, in a perfect layer that left its fragments no free site, and 3 more layers gave no value. The 10 chances that a precursor reacts at a collision were 4.2 decades off, too high in 8, which misses, and is no better than guessing one value for all (rev-vdW-DF2 was 4.0 decades off, too high in 8, and misses). About half of those references are our estimates from the dose that saturates a face, whereas the calculation is for its best site. The 12 chances that H₂ or CH₄ reacts at a collision with a metal were 1.6 decades off, too high in 12, which passes (rev-vdW-DF2 was 1.0 decades off, too high in 10, and passes). The 43 full layers' densities were 27% off, which misses. On metals the outcome was right for 42 of 43 molecules that react on heating, and 18 of 27 that leave whole, which misses. Another 5 of its slowest cases hadn't ended. No rate was checked for a precursor of Mo, Ru or Hf, on a native oxide, or for any precursor on a layer. The SiO₂ slab isn't in its lowest form. The values here count from the slab as it was prepared, unless they say otherwise.", "definitions": "Energies are electronic ones, in eV, with no zero-point term. A binding energy, a top and a reaction energy count from the surface and the molecule apart, and are negative where they lie lower. A reaction's top is its highest saddle, or what stands in for one, and its products may lie higher still. Its barrier is that top above the whole molecule's bound state, as it's given. No barrier was searched between that state and the gas or a path's start, so the desorption barrier is taken as the binding's size. A reaction's values are those of the site where its path was followed, and its product may lie lower at another. A table of the fastest reaction's rates takes each method's own fastest at each temperature. But on a layer each reaction's way in from the gas was followed too, and gives the top where it's the harder step. A layer's loss counts from the intact layer, with any co-reactant apart. It's that of one of the better-held molecules, so a weaker one may go sooner, and the last ones later. A method that has no value for it is given r²SCAN+rVV10's in the fates. Those and the uptakes are a freshly dosed layer's, before any co-reactant. A star marks what is bound to the surface, and ·H a molecule or ligand that has taken up a hydrogen.", "rates": {"about": "Rates are by transition-state theory, from each named method's energies on r²SCAN+rVV10's structures, with a value for each temperature. The spread is the range of the methods' logarithms. rev-vdW-DF2 and optB88-vdW are close kin, so their agreement shows little. Gases are ideal, with their translation, rigid rotation, symmetry number and spin. Calculated vibrations are r²SCAN+rVV10's harmonic ones, of the whole molecule and of the surface's light atoms that it engages. A small imaginary one counts as real, and any under 50 cm⁻¹ is raised to that. Vibrations from the clean face are r²SCAN+rVV10's harmonic ones for the same sort of state without the inhibitor, so they leave out any entropy that crowding takes. Estimated vibrations come from a rule of ours, which turns a gas's rigid motions into soft vibrations and is fitted to calculated ones, so their prefactors are only typical ones. On 919 calculated states, most of them outside that fit, it misses the free energy's thermal part by 12% on average (about 13-fold in a rate at 280 °C), and by far more with bulky ligands, so it's shifted to match a like calculated state where there is one. Every site is taken to cover 0.2 nm², to match the calculated one, to ignore its neighbours and to trap each molecule that strikes it while it's empty. Desorption follows from that by detailed balance. “At once” marks a constant over kT/h, about 10¹³ s⁻¹, where this theory fails and no spread is given. A reaction's rate is how fast an unreacted site is converted for good, if that were its only reaction. A product can fall back until its by-product leaves, or until a further step uses it up, which is assumed to take a second. Only the time that a site spends unreacted is counted, so a rate can exceed that step's. A layer's group that leaves as a molecule counts as lost only once it's in the gas. An H atom that splits off an arriving molecule on a metal is assumed not to return. The rate includes the wait for a molecule, so it can't exceed the collisions, and methods that all reach that limit may still differ on the barrier. Tunnelling, other conformers and a weakly bound molecule's free gliding are left out, so the spread isn't the whole error. These are single steps on an ideal face, and not rates of growth.", "celsius": [150, 250, 350], "pressures_Pa": {"precursor": 10, "inhibitor": 100, "co-reactant": 100}}, "surfaces": {"Cu(111)": {"is": "bare Cu(111)", "work_function_eV": {"r²SCAN+rVV10": 4.93}}, "SiO₂": {"is": "amorphous SiO₂ with 4.1 OH per nm²", "note": "This is one patch of 1.5 nm² of one glass, whose sites differ from each other and from other patches'. It has strained small rings, and hollows about 5 Å deep.", "slab's_band_edges_from_the_vacuum_eV": {"r²SCAN+rVV10": {"highest_filled": -8.15, "lowest_empty": -1.93}, "HSE06-D3(BJ)": {"highest_filled": -9.09, "lowest_empty": -1.75}}}}, "precursor_on_the_clean_surfaces": {"Cu(111)": {"cell": "0.88 nm², 64 atoms before the gas, 4×4 k-points and 510 eV", "whole_molecule": {"shortest_distances_Å": {"its Hf to the face's Cu": 2.51, "its Cl to the face's Cu": 2.43}, "its_most_stretched_bond": "Hf–Cl, by 8%", "bader_charge_of_the_bound_molecule_e": -0.3, "binding_energy_eV": {"r²SCAN+rVV10": -1.24, "rev-vdW-DF2": -0.72, "optB88-vdW": -0.78, "spread": "0.52 eV (42%)"}, "vibrations": "calculated", "desorption": {"log10_prefactor_per_second_at_250_C": 16.5, "log10_rate_constant_per_second": {"r²SCAN+rVV10": [3.0, 5.6, 7.4], "rev-vdW-DF2": [9.2, 10.6, 11.6], "optB88-vdW": [8.5, 10.1, 11.1], "spread": [6.2, 5.0, 4.2]}}}, "fastest_reaction_by_r²SCAN+rVV10_at_250_C": {"equation": "HfCl₄ → HfCl₃* + Cl*", "doubts": ["Some of these results are doubtful; see the notes after them."], "sort": "scission of its Hf–Cl bond", "lengths_at_its_top_Å": {"Hf–Cl, parting": 2.95}, "bader_charge_of_the_gas's_atoms_at_its_end_e": -0.21, "barrier_eV": {"r²SCAN+rVV10": 0.13, "rev-vdW-DF2": 0.08, "optB88-vdW": 0.08, "spread": "0.05 eV (38%)"}, "top_eV": {"r²SCAN+rVV10": -1.11, "rev-vdW-DF2": -0.64, "optB88-vdW": -0.7, "spread": "0.47 eV (42%)"}, "reaction_energy_eV": {"r²SCAN+rVV10": -1.19, "rev-vdW-DF2": -0.71, "optB88-vdW": -0.77, "spread": "0.48 eV (40%)"}, "vibrations": "calculated", "log10_prefactor_per_second_at_250_C": 12.8, "notes_on_the_results": {"doubts": ["By r²SCAN+rVV10 at 250 °C its product mostly falls back, so its rate rests on the assumed further step, and would be higher if that is quicker, as when its parts move apart on the metal or one of them desorbs."]}}, "log10_rate_of_the_fastest_reaction_per_site_per_second": {"r²SCAN+rVV10": [0.0, -1.4, -3.1], "rev-vdW-DF2": [-4.6, -6.1, -7.0], "optB88-vdW": [-3.9, -5.5, -6.5], "spread": [4.6, 4.7, 3.9]}}, "SiO₂": {"cell": "1.45 nm², 101 atoms before the gas, 1×1 k-points and 540 eV", "whole_molecule": {"shortest_distances_Å": {"its Hf to the face's O": 2.32, "its Cl to the face's H": 2.36}, "its_most_stretched_bond": "Hf–Cl, by 6%", "bader_charge_of_the_bound_molecule_e": -0.04, "binding_energy_eV": {"r²SCAN+rVV10": -1.32, "rev-vdW-DF2": -1.03, "optB88-vdW": -1.28, "HSE06-D3(BJ)": -1.36, "ωB97M-V": -1.44, "spread": "0.41 eV (31%)"}, "vibrations": "calculated", "desorption": {"log10_prefactor_per_second_at_250_C": 17.4, "log10_rate_constant_per_second": {"r²SCAN+rVV10": [3.0, 5.7, 7.6], "rev-vdW-DF2": [6.4, 8.5, 9.9], "optB88-vdW": [3.5, 6.2, 8.0], "HSE06-D3(BJ)": [2.5, 5.4, 7.3], "ωB97M-V": [1.6, 4.6, 6.7], "spread": [4.8, 3.9, 3.2]}}}, "fastest_reaction_by_r²SCAN+rVV10_at_250_C": {"equation": "O–H* + HfCl₄ → O–HfCl₃* + HCl", "sort": "exchange of its Cl with the face's O–H", "lengths_at_its_top_Å": {"O–H, parting": 1.39, "H–Cl, forming": 1.43, "Hf–O, forming": 2.1}, "barrier_eV": {"r²SCAN+rVV10": 0.59, "rev-vdW-DF2": 0.57, "optB88-vdW": 0.59, "HSE06-D3(BJ)": 0.63, "ωB97M-V": 0.72, "spread": "0.15 eV (25%)"}, "top_eV": {"r²SCAN+rVV10": -0.73, "rev-vdW-DF2": -0.47, "optB88-vdW": -0.69, "HSE06-D3(BJ)": -0.73, "ωB97M-V": -0.72, "spread": "0.26 eV (36%)"}, "reaction_energy_with_the_by_product_in_the_gas_eV": {"r²SCAN+rVV10": -0.56, "rev-vdW-DF2": -0.43, "optB88-vdW": -0.59, "HSE06-D3(BJ)": -0.66, "ωB97M-V": -0.67, "spread": "0.24 eV (43%)"}, "desorption_barrier_of_the_by_product_eV": {"r²SCAN+rVV10": 0.5, "rev-vdW-DF2": 0.4, "optB88-vdW": 0.49, "HSE06-D3(BJ)": 0.43, "ωB97M-V": 0.49, "spread": "0.10 eV (20%)"}, "vibrations": "calculated", "log10_prefactor_per_second_at_250_C": 12.5}, "log10_rate_of_the_fastest_reaction_per_site_per_second": {"r²SCAN+rVV10": [4.2, 4.1, 4.0], "rev-vdW-DF2": [4.1, 3.7, 3.1], "optB88-vdW": [4.2, 4.1, 4.0], "HSE06-D3(BJ)": [4.2, 4.1, 4.0], "ωB97M-V": [4.1, 4.1, 4.0], "spread": [0.1, 0.4, 0.9]}}}, "inhibitor_on_the_clean_surfaces": {"Cu(111)": {"cell": "0.88 nm², 64 atoms before the gas, 4×4 k-points and 510 eV", "whole_molecule": {"shortest_distances_Å": {"its C to the face's Cu": 2.06}, "its_most_stretched_bond": "C–C, by 14%", "bader_charge_of_the_bound_molecule_e": -0.64, "binding_energy_eV": {"r²SCAN+rVV10": -1.9, "rev-vdW-DF2": -1.41, "optB88-vdW": -1.36, "spread": "0.54 eV (28%)"}, "vibrations": "calculated", "desorption": {"log10_prefactor_per_second_at_250_C": 18.7, "log10_rate_constant_per_second": {"r²SCAN+rVV10": [-3.5, 0.7, 3.6], "rev-vdW-DF2": [2.3, 5.4, 7.5], "optB88-vdW": [3.0, 6.0, 8.0], "spread": [6.5, 5.3, 4.4]}}}, "fastest_reaction_by_r²SCAN+rVV10_at_250_C": {"equation": "hexyne → C₆H₉* + H*, by C–H scission", "doubts": ["Some of these results are doubtful; see the notes after them."], "sort": "scission of one of its C–H bonds", "lengths_at_its_top_Å": {"C–H, parting": 1.68}, "bader_charge_of_the_gas's_atoms_at_its_end_e": -0.85, "barrier_eV": {"r²SCAN+rVV10": 1.2, "rev-vdW-DF2": 1.21, "optB88-vdW": 1.3, "spread": "0.10 eV (8%)"}, "top_eV": {"r²SCAN+rVV10": -0.71, "rev-vdW-DF2": -0.2, "optB88-vdW": -0.06, "spread": "0.65 eV (92%)"}, "reaction_energy_eV": {"r²SCAN+rVV10": -1.31, "rev-vdW-DF2": -0.74, "optB88-vdW": -0.63, "spread": "0.68 eV (52%)"}, "vibrations": "calculated", "log10_prefactor_per_second_at_250_C": 13.7, "notes_on_the_results": {"doubts": ["By r²SCAN+rVV10 at 250 °C its H could return within a second, so its rate holds only if that H is carried off.", "Its reaction energy is that of a lower form of the product, to which no way was calculated."]}}, "log10_rate_of_the_fastest_reaction_per_site_per_second": {"r²SCAN+rVV10": [1.2, 3.6, 5.0], "rev-vdW-DF2": [1.0, 3.1, 2.9], "optB88-vdW": [0.0, 1.9, 1.7], "spread": [1.2, 1.7, 3.3]}}}, "inhibitor_layers": {"Cu(111)": {"form": "a layer of C₆H₉ from hexyne, held by C–Cu bonds (hexyne → C₆H₉* + ½ H₂)", "molecules_in_the_cell": 4, "molecules_per_nm2": 2.7, "height_Å": 4.5, "bonds_to_the_face": {"C–Cu": {"for_each_molecule": 7.0, "mean_Å": 2.12}}, "share_of_the_face_hidden_from_above": 0.88, "widest_opening_from_above_Å": 2.2, "widest_opening_with_one_missing_Å": 3.4, "energy_of_adding_the_first_eV": {"r²SCAN+rVV10": -0.95, "rev-vdW-DF2": -0.55, "optB88-vdW": -0.5, "spread": "0.45 eV (47%)"}, "loss_by_H₂O": {"equation": "C₆H₉* + H₂O → hexyne + OH*", "doubts": ["Some of these results are doubtful; see the notes after them."], "top_eV": {"r²SCAN+rVV10": 0.21, "rev-vdW-DF2": 0.33, "optB88-vdW": 0.29, "spread": "0.12 eV (57%)"}, "reaction_energy_with_the_by_product_in_the_gas_eV": {"r²SCAN+rVV10": 0.67, "rev-vdW-DF2": 0.56, "optB88-vdW": 0.51, "spread": "0.16 eV (24%)"}, "vibrations": "calculated", "log10_rate_per_molecule_per_second": {"r²SCAN+rVV10": [-1.1, -0.1, 0.2], "rev-vdW-DF2": [-1.7, -1.1, -0.7], "optB88-vdW": [-1.3, -0.7, -0.4], "spread": [0.6, 1.0, 0.9]}, "notes_on_the_results": {"doubts": ["A stretch of its way has no located saddle, and a higher one may lie there.", "The layer is crowded, in that its weakest molecule gains 0.4 eV less than a lone one in r²SCAN+rVV10. Any one molecule's loss can relieve that, so a fast loss may only thin the layer."]}}}, "SiO₂": {"form": "a layer of C₆H₁₁ from hexyne, held by C–O bonds, in place of some of the face's H (hexyne + H* → C₆H₁₁*)", "doubts": ["Some of these results are doubtful; see the notes after them."], "molecules_in_the_cell": 5, "molecules_per_nm2": 3.4, "height_Å": 4.4, "bonds_to_the_face": {"C–O": {"for_each_molecule": 1.0, "mean_Å": 1.39}}, "share_of_the_face_hidden_from_above": 0.94, "widest_opening_from_above_Å": 1.2, "widest_opening_with_one_missing_Å": 4.1, "face's_protons_left_in_the_cell": {"O–H": 1}, "energy_of_adding_the_first_eV": {"r²SCAN+rVV10": -1.68, "rev-vdW-DF2": -1.61, "optB88-vdW": -1.79, "HSE06-D3(BJ)": -1.78, "ωB97M-V": -1.64, "spread": "0.18 eV (11%)"}, "notes_on_the_results": {"doubts": ["By r²SCAN+rVV10 this form wouldn't be taken up in 100 s at 100 Pa and then stay for a second, between 100 and 300 °C, so the layer may not form.", "The layer with a hole lies 0.3 eV above the best packing of as many molecules, and one of its face's atoms is 1.6 Å from its place on the clean face. So the hole may be more reactive than a site that was never filled."]}}}, "precursor_on_a_full_layer": {"Cu(111)": {"note": "These take the layer as given, though r²SCAN+rVV10 doesn't show it to stay at 150 °C.", "cell": "1.48 nm², with 168 atoms in the slab and its layer, 2×2 k-points and a cutoff of 510 eV", "doubts": ["Some of these results are doubtful; see the notes after them."], "not_searched": ["No attack on the inhibitor was searched, since none of the usual sorts suits it and this precursor."], "whole_molecule": {"shortest_distances_Å": {"its Cl to the face's Cu": 2.57, "its Hf to an inhibitor's C": 2.31}, "height_of_its_Hf_above_the_undisturbed_layer's_highest_heavy_atom_Å": 0.2, "bader_charge_of_the_bound_molecule_e": -0.2, "binding_energy_eV": {"r²SCAN+rVV10": -0.96, "rev-vdW-DF2": -0.65, "optB88-vdW": -0.9, "spread": "0.31 eV (32%)"}, "vibrations": "estimated", "desorption": {"log10_prefactor_per_second_at_250_C": 16.8, "log10_rate_constant_per_second": {"r²SCAN+rVV10": [6.1, 8.2, 9.5], "rev-vdW-DF2": [9.8, 11.2, 12.1], "optB88-vdW": [6.9, 8.8, 10.1], "spread": [3.7, 3.0, 2.6]}}}, "fastest_reaction_by_r²SCAN+rVV10_at_250_C": {"equation": "HfCl₄ → HfCl₃* + Cl*", "doubts": ["Some of these results are doubtful; see the notes after them."], "sort": "scission of its Hf–Cl bond", "lengths_at_its_top_Å": {"Hf–Cl, parting": 3.48}, "barrier_eV": {"r²SCAN+rVV10": 0.41, "rev-vdW-DF2": 0.41, "optB88-vdW": 0.45, "spread": "0.04 eV (10%)"}, "top_eV": {"r²SCAN+rVV10": -0.56, "rev-vdW-DF2": -0.24, "optB88-vdW": -0.44, "spread": "0.32 eV (57%)"}, "reaction_energy_eV": {"r²SCAN+rVV10": -0.68, "rev-vdW-DF2": -0.35, "optB88-vdW": -0.53, "spread": "0.33 eV (49%)"}, "vibrations": "from the clean face and estimated", "log10_prefactor_per_second_at_250_C": 13.1, "notes_on_the_results": {"doubts": ["By r²SCAN+rVV10 at 250 °C its product mostly falls back, so its rate rests on the assumed further step, and would be higher if that is quicker.", "The search moved inhibitors by up to 1.9 Å across the face, and the energies include that. No barrier to those moves was calculated, so the layer may block more than this shows."]}}, "log10_rate_of_the_fastest_reaction_per_site_per_second": {"r²SCAN+rVV10": [-5.0, -6.4, -7.3], "rev-vdW-DF2": [-8.9, -9.6, -9.9], "optB88-vdW": [-6.8, -7.8, -8.5], "spread": [3.9, 3.2, 2.6]}, "notes_on_the_results": {"doubts": ["The search moved inhibitors by up to 1.9 Å across the face, and the energies include that. No barrier to those moves was calculated, so the layer may block more than this shows."]}}, "SiO₂": "It wasn't calculated, since this layer isn't shown to stay at any of these temperatures, by any of the methods."}, "precursor_on_a_layer_with_one_molecule_missing": {"Cu(111)": "Its search failed, or found no lasting reaction though the full layer's did, so no value is given.", "SiO₂": "It wasn't calculated, since this layer isn't shown to stay at any of these temperatures, by any of the methods."}, "comparison": {"about": "These are calculated steps on ideal slabs, and no forecast of whether or where a film grows, even where the methods agree. A rule that we built on such steps called 22 of 50 published cases of selective deposition rightly (44%), where always saying “no selectivity” gets 25. What follows comes from the same states as the rates above. The precursor's uptake is how often an empty site gains it for at least a second. Where the bound molecule stays that long, every collision is assumed to count, less any that a calculated saddle before that state turns back. Otherwise it's the collisions times the chance of its likeliest reaction that leaves its central atom there. It has a range where a product can fall back or carry that atom off, or where the whole molecule, if it ignored its neighbours, would fill most sites but leaves within a second, as the further step that uses that state up takes a second or no time. Where r²SCAN+rVV10 has a by-product leave within that second, its calculated exit is the further step, and gives no range. By our own criterion the inhibitor stays where a lone molecule takes the layer's form within 100 s at 100 Pa, and then can't return to the gas within a second. A form that loses an H to a metal, or an acidic one to a bare metallic nitride's N or a metal's adsorbed O (whose hop to the metal is assumed), stays instead unless it's over 0.2 eV uphill in free energy, with that H adsorbed or gone as H₂ at 0.1 Pa, and always where we lack the H's energy. The layer is then taken to be complete, unless heat removes one of its molecules, or takes one over the top of a scission on a metal (other than a β hydrogen's), within a second, which may only thin it, and the precursor then has no rate. Nor has it where a form that wouldn't last crosses such a top, or loses one of two fragments other than H, sooner than it returns to the gas. Otherwise, where no form stays the surface is taken to be clean, though a few molecules may still break there, and where only another form does, whose layer wasn't calculated, the precursor has no rate. A layer is full by our own cut-off on what a further molecule gains, and a missing molecule's site is as it was before the inhibitor came. Further bonds, cross-links and reactions of a molecule's leftover ligands are left out, and only a few sorts of loss were searched. A form that has given off a by-product is assumed not to return, though on a hydroxylated oxide it might, by taking a neighbouring OH's proton.", "the_inhibitor's_fate": {"Cu(111)": {"note": "These leave out its decomposition, which has no calculated rate.", "r²SCAN+rVV10": ["stays in another form", "stays unless it decomposes", "stays unless it decomposes"], "rev-vdW-DF2": ["stays but may not fill its layer", "stays but may not fill its layer", "stays only if its by-product can't return"], "optB88-vdW": ["stays but may not fill its layer", "stays only if its by-product can't return", "stays only if its by-product can't return"]}, "SiO₂": {"r²SCAN+rVV10": ["reacts too slowly to stay", "reacts too slowly to stay", "reacts too slowly to stay"], "rev-vdW-DF2": ["reacts too slowly to stay", "reacts too slowly to stay", "reacts too slowly to stay"], "optB88-vdW": ["reacts too slowly to stay", "reacts too slowly to stay", "reacts too slowly to stay"], "HSE06-D3(BJ)": ["reacts too slowly to stay", "reacts too slowly to stay", "reacts too slowly to stay"], "ωB97M-V": ["reacts too slowly to stay", "reacts too slowly to stay", "reacts too slowly to stay"]}}, "log10_of_the_precursor's_uptake_on_Cu(111)_over_that_on_SiO₂": {"without the inhibitor": {"r²SCAN+rVV10": ["-3.0 to 0.0", "-5.5 to 0.0", "-7.1 to 0.0"], "rev-vdW-DF2": ["-8.7 to 0.1", "-9.8 to 0.4", "-10.1 to 0.9"], "optB88-vdW": ["-8.1 to 0.0", "-9.6 to 0.0", "-10.5 to 0.0"], "spread": [5.7, 4.3, 3.4]}}, "at_250_C": {"the inhibitor": "By r²SCAN+rVV10, on Cu(111) the inhibitor stays unless it decomposes, and on SiO₂ it reacts too slowly to stay. On Cu(111) the layer's form lasts only if the H that it loses is carried off. On Cu(111) H₂O removes a better-held molecule of the layer in very roughly 10^0 s (C₆H₉* + H₂O → hexyne + OH*, +0.7 eV), which may only thin it, as it's crowded. What that leaves can differ from the calculated gap. On Cu(111) no rate is given for the layer's loss by heat.", "without the inhibitor": "By r²SCAN+rVV10, on Cu(111) the precursor is taken up by reacting (HfCl₄ → HfCl₃* + Cl*), at about 10^-1 s⁻¹, or at about 10^4 s⁻¹ if that product, which can fall back, is used up at once. On SiO₂ the precursor is taken up by reacting (O–H* + HfCl₄ → O–HfCl₃* + HCl), at about 10^4 s⁻¹. Its calculated uptake is left undecided between the two by all 3 methods."}}, "run_times": {"about": "Measured hours of all the calculations that this pair draws on, most of which other records share. A card is a GPU.", "programs": ["dft", "dft", "PET-MAD-S 1.6.0", "simple-dftd3 1.7"], "r²SCAN+rVV10": {"core_hours": 637.96}, "rev-vdW-DF2": {"core_hours": 100.03}, "optB88-vdW": {"core_hours": 97.57}, "HSE06-D3(BJ)": {"core_hours": 0.28, "card_hours": 0.11}, "ωB97M-V": {"core_hours": 0.9, "card_hours": 0.21}, "searches, and other runs": {"core_hours": 305.16, "card_hours": 0.17}}}